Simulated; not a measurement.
{"film": "amorphous In–Zn oxide (In:Zn = 2:1)", "defect": "one added H", "series": "Added H atoms in amorphous In–Zn oxide (In:Zn = 2:1), from site to site", "method": "Plane-wave PAW DFT in our DFT code, at the one k-point (¼, ¼, ¼) and at the film's own fixed lattice. r²SCAN found the structures, with the middle of a smooth cutoff at 330 eV in the searches and then at 540 eV. HSE06, DD-PBE0 and HISS are single points at those structures, at 510 eV. DD-PBE0 has 1/ε∞ = 0.246 of exact exchange, by the film's calculated ε∞, and HISS is a double range-separated hybrid. An even number of electrons was relaxed without spin, and then tested for a lower magnetic state in r²SCAN, but in the hybrids only at saddles with a narrow gap. \"HSE06, relaxed\" is no single point, but has each structure converged again in HSE06. At each charge DFT relaxed starting structures about the site, and for a full shell that stayed there a learned potential proposed more. The lowest form at the site was taken, which needn't be the lowest in the cell. Where hops were searched, it then settled, step by step, into any lower minimum that it reaches with its electrons kept, either over less than 0.2 eV or, if that minimum is no hop away, by a way no higher than its lowest hop. Values are for the settled form unless they say otherwise. H was searched throughout one sphere, of radius 3.5 Å about an O, so its forms lie at different places. At +1 it's a hydroxyl. At −1 it was searched as H⁻ on metal, and separately as a hydroxyl beside two electrons that metals trap within 4.2 Å of the H, and a level takes the lower of those in each method unless it says otherwise. That second search mostly began by drawing two metals together as the O between them made way. It had no learned potential, hops or settling, so how fast its form arises is unknown, and charge 0 wasn't started from it. A formation energy has the Fermi level at the conduction edge, counts O from ½O₂ and H from ½H₂ at rest, and has Kumagai and Oba's correction for a charge's images. A level (q/q′) is the Fermi level at which those charges tie. Levels are counted from the same method's conduction edge in the perfect cell, with its atoms at rest, so a negative one is in the gap and a positive one in the band. That edge is at Γ, from a 2×2×2 mesh. Electrons that spread over more than a quarter of the atoms are the band's, and give no value. Atoms' shares and charges, lengths and harmonic wavenumbers are r²SCAN's. A free energy adds the ideal gas and three modes for each atom that comes or goes, and no other change in the film's vibrations or edges. To see whether the glass itself had relaxed, each full shell's form was undone, with any missing O put back in the best of up to 25 holes. A form one hop away wasn't, and may include such a gain. It's the end of one of the lowest few hops, and others may end lower. In, Ga and Zn count as bonded to O within 2.65, 2.35 and 2.5 Å, and to H within 2.45, 2.2 and 2.25. A bond to O is broken or made if it passes that by 0.15 Å on both sides. Coordinates are in Å from the O, the vacant site, the H or the middle of two H.", "film's_making": "The film is modelled by 8 cubic, periodic and stoichiometric cells of 168 atoms, with no surface and no hydrogen of their own. A learned potential cooled each from a melt, at 30 K/ps from 1,900 to 700 K, at no pressure. Most compositions were cooled more slowly, but those like this one then tend to crystallise. r²SCAN relaxed the cells to zero pressure, though a cube keeps a shear stress of about 1 GPa, and aged them: it put a vacancy (neutral, and +2) or a proton at each O, or a hydride beside each metal atom, relaxed, undid that and relaxed again, and kept any form that was over 0.04 eV lower with no O–O or metal–metal bond. A wider search can still find lower ones. A sputtered or ALD film isn't made so, and its structure may differ.", "known_errors": "At 34 sites r²SCAN's search was repeated with twice the effort and another seed. Of their 60 forms, 49 kept their energy within 0.05 eV. Seven came out lower, by up to 0.4 eV (about 30% of r²SCAN's gap), and four higher, by up to 0.75. Forms in five compositions were relaxed again in cells eight times as large, in r²SCAN at the lower cutoff and with no new search. Some bare vacancies then gave their electrons to the band, and fell by 0.4 to 1.5 eV (30% of r²SCAN's gap or more), so the small cell can hold forms that a film wouldn't. They were all three neutral ones whose filled level lay within 0.3 eV of the conduction edge, three of 13 from there to 0.7, and seven of nine at +1 within 0.6, but none of 13 deeper forms. With electrons kept at the defect, 39 levels moved by 0.05 eV (root mean square; 4% of that gap), and 81 formation energies by 0.06, but 20 others, in which more than five atoms move over 0.5 Å, by 0.18 (15%). At the same structures, 16 r²SCAN levels differed in VASP by 0.04 eV, and 40 formation energies by 0.07 (root mean squares; 3 and 5% of the gap). From each method's conduction edge, 29 levels lay on average 0.57 eV higher in r²SCAN than in the RPA with G₀W₀'s edge, and 0.40 higher in HSE06 (19 and 14% of G₀W₀'s gap). DD-PBE0's and HISS's differed from the RPA's by 2 and 5% of it (root mean squares), though their gaps are 17% wider. Those tests were made before the hydroxyl was searched at −1. With about twice the starts its energy stayed within 0.05 eV at 17 of 24 sites, fell at six, by up to 0.3 eV (about 25% of r²SCAN's gap), and rose at one, by 0.4. A site then also starts from the whole cell's other minima, which lowered about one in eight, by a median of 0.3 eV and up to 1.2. Others may be missed by as much. In cells eight times as large, 20 forms with two electrons trapped beside one H were relaxed again too. Five of the nine whose filled level lay over r²SCAN's conduction edge or within 0.3 eV of it gave them to the band, but none of 11 deeper ones. With their electrons kept, their levels moved by 0.05 eV (root mean square; 3% of r²SCAN's gap). With the hydroxyl, 13 r²SCAN levels differed in VASP by 0.02 eV (2% of the gap), and 11 lay on average 0.57 eV over the RPA's, HSE06's 0.36 over, DD-PBE0's 0.04 under and HISS's 0.06 over (19, 12, 1 and 2% of G₀W₀'s gap). The correction for images puts its whole charge at the H, which by a model of two point charges lowers its level by about 0.02 eV.", "lab_check": "We found no measured thermodynamic level or formation energy of this defect in an amorphous film, so those and their trends with composition are unchecked. r²SCAN and HSE06 make H a shallow donor in crystalline ZnO, In₂O₃ and β-Ga₂O₃, as H or muonium is observed to be, while DD-PBE0 and HISS put its (+1/−1) level 0.3 eV under β-Ga₂O₃'s conduction edge. In dense amorphous InGaZnO₄ each method makes the lowest H⁺ stabler than the lowest H⁻ up to the conduction edge, in all eight cells, and in HSE06 no neutral atom was stable at any of 58 sites, as measured carriers and muons imply. A hydroxyl beside two trapped electrons, which was searched after that check, is stabler than the cell's lowest H⁺ at the edge in one of them in DD-PBE0 and HISS, and in none in r²SCAN or HSE06. With no bar set, H⁻'s filled level there (at the 50 or so sites where it stood out from the valence band) was on average 27% shallower in HSE06 than a measured state that grows with H but may be OH's, and 3 to 6% deeper in HISS and DD-PBE0. Five of hydrogen's harmonic wavenumbers in crystalline ZnO and In₂O₃ were 5.3% from measured ones in r²SCAN (root mean square, with the stretches' anharmonicity taken out), which just misses our bar of 5%. HSE06's gap of amorphous InGaZnO₄ is 21% under measured ones, and DD-PBE0's and HISS's are 8 to 9% over.", "cell": {"atoms": "In48 Zn24 O96", "side_Å": 13.03, "film's_density_g/cm³": 6.48}, "site": "cell 3, site 156, an O that was chosen at random, apart from its cell's others, but its defect then led to a lower form of the cell, in which it needn't be a typical one", "cell's_gap_eV": {"r²SCAN": 0.88, "HSE06": 1.92, "DD-PBE0": 2.57, "HISS": 2.8, "HSE06, relaxed": 1.99}, "calculated_static_permittivity_in_the_correction": 14.2, "charges": [{"charge": "+1", "starting_structures": "60, of which 13 went to another place or bonding", "hydrogen_is": "a hydroxyl", "hydrogen": [{"nearest_O_Å": 0.967, "next_O_Å": 2.71, "between_those_O_Å": 3.62, "nearest_O's_metals": "Zn at 2.02 Å (4 O), Zn at 2.09 Å (4 O), In at 2.33 Å (6 O)", "Bader_charge_e": 0.54}], "from_the_chosen_site_Å": 2.75, "film's_change": {"furthest_move": "In by 0.65 Å", "move_over_0.5_Å": "1 In", "bonds_broken": "1 In–O", "bonds_made": "1 In–O"}, "atoms_within_3.5_Å_xyz": "H 0.00 0.00 0.00; O -0.64 -0.34 -0.63; Zn 0.50 -1.26 2.03; Zn 0.07 0.21 -2.45; Zn -2.37 0.69 -0.08; O 2.23 0.07 1.53; O -0.65 0.21 2.62; O -1.41 2.34 0.36; In -0.34 -2.66 -0.62; O 1.94 -0.25 -2.00; O 1.46 -2.41 0.58; O -1.17 -2.35 1.28; Zn -0.56 2.03 2.06; In 2.92 -1.06 -0.22; Zn -0.09 3.01 -0.96; In 2.56 1.98 0.73; O -0.53 2.08 -2.59; O 1.91 2.62 -1.17", "H's_wavenumbers_cm⁻¹": [3715, 746, 690], "formation_energy_eV": {"r²SCAN": -1.28, "HSE06": -1.07, "DD-PBE0": -0.79, "HISS": -0.63, "HSE06, relaxed": -1.02}, "of_which_the_images'_correction_in_r²SCAN_eV": 0.1, "to_add_for_a_free_energy_eV": {"for its H, against 0.05 bar of H₂": {"100 °C": 0.43, "250 °C": 0.55}}}, {"charge": "0", "searched_without": "any start from the hydroxyl beside trapped electrons, which with one electron may be a form too, and the lowest", "starting_structures": "2, of which 1 trapped their charge elsewhere in the film and 1 gave electrons to the conduction band", "no_form": "r²SCAN found none here, and the hybrids weren't tried."}, {"charge": "−1", "searched_as": "H⁻ on metal", "starting_structures": "45, of which 17 gave electrons to the conduction band and 1 went to another place or bonding", "hydrogen_is": "H on metal", "hydrogen": [{"nearest_O_Å": 2.518, "its_metals": "Zn at 1.81 Å (3 O), In at 1.85 Å (4 O)", "Bader_charge_e": -0.45}], "from_the_chosen_site_Å": 2.91, "film's_change": {"furthest_move": "O by 1.80 Å", "move_over_0.5_Å": "2 O and 1 Zn", "bonds_broken": "2 In–O and 3 Zn–O", "bonds_made": "1 In–O and 3 Zn–O"}, "atoms_within_3.5_Å_xyz": "H 0.00 0.00 0.00; Zn 0.38 -0.95 1.50; In -1.22 0.96 -1.02; Zn 2.13 0.54 -0.53; O 1.32 -0.24 -2.13; O 2.28 -0.89 0.99; O -2.71 -0.40 -0.32; Zn 0.39 -1.91 -2.15; O 0.30 0.43 2.87; O -1.93 2.12 0.72; O -1.06 -2.19 1.75; O 2.25 2.08 0.63; O -0.17 2.80 -1.43; O -1.06 -2.97 -1.43; In -2.40 -2.49 0.15", "H's_wavenumbers_cm⁻¹": [1484, 807, 522], "highest_filled_Kohn–Sham_level_with_over_8%_on_H,_where_near_or_over_the_valence_edge_eV": {"HISS": -2.58, "HSE06, relaxed": -1.78}, "formation_energy_eV": {"r²SCAN": 1.85, "HSE06": 1.74, "DD-PBE0": 1.45, "HISS": 1.34, "HSE06, relaxed": 1.69}, "of_which_the_images'_correction_in_r²SCAN_eV": 0.09, "to_add_for_a_free_energy_eV": {"for its H, against 0.05 bar of H₂": {"100 °C": 0.29}}}, {"charge": "−1", "searched_as": "a hydroxyl beside two trapped electrons", "starting_structures": "97, of which 76 gave electrons to the conduction band, 2 went to another place or bonding and 5 trapped their charge elsewhere in the film", "hydrogen_is": "a hydroxyl", "hydrogen": [{"nearest_O_Å": 0.981, "next_O_Å": 2.53, "between_those_O_Å": 2.88, "nearest_O's_metals": "Zn at 2.08 Å (5 O), In at 2.17 Å (6 O), In at 2.32 Å (6 O)", "Bader_charge_e": 0.48}], "trapped_electrons": {"of_the_highest_filled_level": "In with 4 O has 18% (and gains 0.69 e)"}, "from_the_chosen_site_Å": 2.6, "film's_change": {"furthest_move": "O by 1.66 Å", "move_over_0.5_Å": "2 O, 2 Zn and 1 In", "bonds_broken": "2 In–O and 3 Zn–O", "bonds_made": "1 In–O and 3 Zn–O"}, "atoms_within_3.5_Å_xyz": "H 0.00 0.00 0.00; O -0.90 -0.28 0.28; In 1.21 1.37 -1.15; In -0.57 -2.41 0.51; Zn -1.70 1.33 1.32; O 0.09 2.35 0.93; In -2.70 -0.16 -1.17; O 0.80 -2.67 -1.11; O 0.84 -2.01 2.09; Zn 2.37 -0.90 2.03; Zn 2.27 -1.60 -1.82; O -1.99 -2.44 -1.12; Zn -0.55 -1.09 3.15; O -0.19 2.16 -2.67; O -1.71 -0.30 -2.99; O -1.08 0.78 3.20", "H's_wavenumbers_cm⁻¹": [3311, 894, 549], "trapped_electrons'_Kohn–Sham_level_eV": {"r²SCAN": 0.43, "HSE06": 0.17, "DD-PBE0": -0.38, "HISS": 0.0, "HSE06, relaxed": -0.14}, "formation_energy_eV": {"r²SCAN": 2.07, "HSE06": 2.03, "DD-PBE0": 1.79, "HISS": 2.04, "HSE06, relaxed": 1.94}, "of_which_the_images'_correction_in_r²SCAN_eV": 0.07, "relaxed_at_+1,_in_r²SCAN_at_the_lower_cutoff": {"over_the_form_given_at_+1_eV": 1.09, "film's_furthest_atom_from_its_first_place_Å": 0.76}}], "level_(+1/−1)_from_the_conduction_edge_eV": {"r²SCAN": 1.57, "HSE06": 1.4, "DD-PBE0": 1.12, "HISS": 0.99, "HSE06, relaxed": 1.36}, "that_level_with_each_form_at_−1_eV": {"searched as H⁻ on metal": {"r²SCAN": 1.57, "HSE06": 1.4, "DD-PBE0": 1.12, "HISS": 0.99, "HSE06, relaxed": 1.36}, "searched as a hydroxyl beside two trapped electrons": {"r²SCAN": 1.68, "HSE06": 1.55, "DD-PBE0": 1.29, "HISS": 1.34, "HSE06, relaxed": 1.48}}, "stable_charge_at_the_conduction_edge,_before_any_hop": {"r²SCAN": "+1", "HSE06": "+1", "DD-PBE0": "+1", "HISS": "+1", "HSE06, relaxed": "+1"}, "those_methods_agree_on_it": true, "repeats": [{"method": "Exact exchange with RPA correlation in our DFT code, on r²SCAN's orbitals, with a screening cutoff of 200 eV and at the same k-point and structures. The program warns of so coarse a mesh, but in one InGaZnO₄ cell a 2×2×2 one moved a level and two barriers by under 0.01 eV (about 1% of a barrier). The gap and the edge are G₀W₀'s, on r²SCAN, with a 2×2×2 mesh and a screening cutoff of 100 eV, and the images' correction is r²SCAN's.", "cell's_gap_eV": 2.11, "level_(+1/−1)_with_the_first_form_at_−1,_from_the_conduction_edge_eV": 1.09}], "notes": ["Adding this defect and undoing it lowered the cell by 0.11 eV in r²SCAN, so the search began again from the lower cell, in which the chosen O may have moved, and all values are counted from that.", "In the second form at −1, in r²SCAN, HSE06, HISS and relaxed HSE06, the highest filled level lies over the conduction edge or within 0.3 eV of it, so in a larger cell the band may take its electrons."], "note_on_the_runs": "A run of rough relaxations has up to four, with the time of all and the steps of the longest.", "run_times": ["rough r²SCAN relaxations of a search, in our DFT code, 58 runs (168 to 169 atoms): 55 to 2,834 s each on 4 vCPUs (AMD EPYC, Intel Xeon).", "relaxations with a learned potential, and not DFT, 4 runs (169 atoms): 6 to 8 s each on one shared H100.", "r²SCAN relaxation and single point, in our DFT code, 8 runs (168 to 169 atoms): 147 to 282 s each on 8 vCPUs (AMD EPYC).", "rough r²SCAN relaxations of a search, in our DFT code, 34 runs (168 to 169 atoms): 33 to 382 s each on 8 vCPUs (AMD EPYC).", "single points in HSE06, DD-PBE0, HISS, with the search for lower states, in our DFT code, 3 runs (168 to 169 atoms): 37 to 44 s each on one H200.", "HSE06 relaxation and single point, in our DFT code, 3 runs (168 to 169 atoms): 20 to 36 s each on one H200.", "r²SCAN force constants by finite differences, in our DFT code, 3 runs (169 atoms): 286 to 511 s each on 8 vCPUs (AMD EPYC).", "the molecule H₂ in each method, in our DFT code (2 atoms): 141 s on 8 vCPUs (AMD EPYC).", "single points in HSE06, DD-PBE0, HISS, with the search for lower states, in our DFT code (169 atoms): 51 s on one H100.", "HSE06 relaxation and single point, in our DFT code (169 atoms): 30 s on one H100.", "single point with r²SCAN, then GW, in our DFT code (168 atoms): 50 s on one H200.", "single point with r²SCAN, then the RPA, in our DFT code, 2 runs (169 atoms): 93 to 101 s each on one H200.", "single points in r²SCAN, HSE06, DD-PBE0, HISS, with the search for lower states, in our DFT code (168 atoms): 134 s on one H200.", "single points in HSE06, with the search for lower states, in our DFT code (168 atoms): 36 s on one H200."]}